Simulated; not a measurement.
{"formula": "Y5Sc", "space_group": "Cmmm", "property": "relaxed structure and formation energy", "method": {"name": "r²SCAN", "program": "dft", "known_error": "On alloys and other crystals with few anions or none in our tests, it missed measured formation enthalpies by 0.05 eV per atom and volumes by 1.5% on average. Its competing phases and elements may have used any of our builds. Put on one zero, their energies agreed within 0.13 meV per atom in nine of ten, but about one magnetic run in fifty ended in another state."}, "notes": ["A learned potential took the relaxation's first steps, and DFT finished it. No distortion of lower symmetry was looked for, except any that an order of spins or orbitals brings, so the crystal may be unstable against one.", "The hull is built from a list of measured and predicted phases of these elements, in the same method. Most of those were relaxed by a learned potential and then loosely by DFT, which in a few left the potential's cell as it was.", "In our tests the cohesive energies of 22 transition metals missed by 0.4 eV per atom on average, and a compound carries its elements' errors in proportion.", "The states at the Fermi level are averaged over about 0.1 eV.", "A label such as Y1 counts that element's sites, in the structure's order.", "The formation energy is relative to hcp Y (ferromagnetic in r²SCAN, unlike the real metal; the moments lower that metal by about 40 meV per Y atom) and hcp Sc (ferromagnetic in r²SCAN, unlike the real metal; the moments lower that metal by about 40 meV per Sc atom).", "r²SCAN can give a metal moments that are too large, or that the real one lacks, and can choose the wrong order."], "caution": "Some of these results are doubtful; see the notes after them.", "values": {"formation_energy_eV_per_atom": 0.071, "energy_above_hull_meV_per_atom": 71, "cohesive_energy_eV_per_atom": 4.03, "band_gap_eV": 0.0, "states_at_fermi_level_per_eV_per_atom": 1.13, "unenhanced_sommerfeld_coefficient_mJ_per_K2_per_mol_of_atoms": 2.67, "density_g_per_cm3": 4.21, "volume_Å3_per_atom": 32.21, "magnetic_order": "ferromagnetic", "kind_of_order_is_decided_in_this_method": true, "net_moment_μB_per_formula_unit": 1.32, "dimensions_of_bonding": 3, "is_polar": false, "nearest_neighbours_Å": {"Y–Sc": 3.52, "Y–Y": 3.52}, "neighbours": {"Y1": "8 Y (4 at 3.52 and 4 at 3.53 Å) and 4 Sc at 3.68 Å [cuboctahedron]", "Y2": "10 Y (2 at 3.52, 4 at 3.53 and 4 at 3.68 Å) and 2 Sc at 3.53 Å [cuboctahedron]", "Y3": "2 Sc at 3.52 Å and 10 Y (2 at 3.52, 4 at 3.53 and 4 at 3.68 Å) [cuboctahedron]", "Sc": "12 Y (4 at 3.52, 4 at 3.53 and 4 at 3.68 Å) [cuboctahedron]"}, "lowest_mixture_of_other_formulas": [{"formula": "Y", "share_of_atoms": 0.833}, {"formula": "Sc", "share_of_atoms": 0.167}], "energy_above_that_mixture_meV_per_atom": 71}, "structure": {"cell": {"a": 5.201, "b": 14.282, "c": 5.204}, "sites": [["Y", "2a", 0, 0, 0], ["Y", "4i", 0, 0.3328, 0], ["Y", "4j", 0, 0.1663, 0.5], ["Sc", "2c", 0.5, 0, 0.5]], "relaxed_in": "r²SCAN", "before_relaxation": {"source": "a calculated one from the Alexandria database", "space_group": "Cmmm", "cell": {"a": 4.98, "b": 14.929, "c": 4.985}, "sites": [["Y", "2a", 0, 0, 0], ["Y", "4i", 0, 0.3353, 0], ["Y", "4j", 0, 0.1634, 0.5], ["Sc", "2c", 0.5, 0, 0.5]]}}, "notes_on_the_results": {"notes": ["Another structure of this formula, one from OQMD in space group P-62m, lies 50 meV per atom below the crystal. That structure has a formation energy of 0.020 eV per atom and 32.1 Å³ per atom, and is listed with 6 atoms in its primitive cell. On its own mesh of k-points, that structure's gap is zero in r²SCAN."]}, "run_times": {"relaxation_and_ground_state": ["The learned potential PET-MAD, first guess at the structure, which DFT may not use (6 atoms): 9 s on 4 vCPUs (AMD EPYC).", "r²SCAN single point, 7 runs (6 atoms): from 10 s (240 k-points, light settings) to 28 s (240 k-points, spin-polarised, light settings) on 4 vCPUs (Intel Xeon), summing to 2.7 min.", "r²SCAN single point, 11 runs (spin-polarised): from 20 s (6 atoms, 480 k-points) to 3.6 min (24 atoms, 72 k-points, light settings) on 16 vCPUs (Intel Xeon), summing to 13 min.", "r²SCAN relaxation, 5 runs (spin-polarised): from 22 s (6 atoms, 192 k-points, 6 steps) to 68 s (24 atoms, 50 k-points, 7 steps) on 16 vCPUs (Intel Xeon), summing to 4.3 min.", "r²SCAN single point, 2 runs (12 atoms, spin-polarised, light settings): 63 s (120 k-points) and 3.1 min (135 k-points) on 16 vCPUs (Intel Xeon).", "r²SCAN single point with band energies (6 atoms, 480 k-points, bands at 214 k-points, spin-polarised): 14 s on 16 vCPUs (Intel Xeon).", "Together these used 5.9 vCPU-hours."]}}